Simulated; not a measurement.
{"formula": "SrSeO3", "space_group": "P2_1/m", "property": "point defect", "of": {"defect": "interstitial Sr"}, "method": {"name": "HSE06 supercell at one k-point, with the atoms held where r²SCAN left them after a search in PBEsol, and corrected for its size", "program": "VASP 6.6.1, with our DFT code for the band gap and the permittivities, and pydefect 0.10.1 for the correction", "known_error": "This sort of defect wasn't checked systematically, but donors' levels deeper than 0.1 eV were 0.3 eV from measured ones on average, and anion vacancies' 0.5 eV."}, "notes": ["Charges from +2 to 0 were calculated, in a supercell of 60 atoms whose images lie 10.5 Å apart. There, at one mean-value k-point, away from Γ, VASP relaxed seven defect structures with PBEsol, and then, with r²SCAN, the best at each charge that the defect held. A relaxation stops, often at its first step in the second functional, once it is predicted to gain under 4 meV more in the first or 8 meV in the second, and that gain is counted. One that runs out of steps may have up to 50 meV left. The size correction (after Kumagai and Oba) uses a static permittivity of 7.7 to 18.5 by axis.", "Only its likeliest places were calculated, so a lower one may have been missed. Only the nearest neighbours are listed, so longer bonds may be left out.", "The remaining notes are on the crystal's structure and ground state.", "The gap in r²SCAN is typically 20 to 30% too narrow, by our tests."], "caution": "Some of these results are doubtful; see the notes after them.", "structure": {"cell": {"a": 4.469, "b": 5.476, "c": 6.55, "beta": 107.23}, "sites": [["Sr", "2e", 0.1563, 0.25, 0.2997], ["Se", "2e", 0.4326, 0.25, 0.8422], ["O", "2e", 0.8275, 0.25, 0.8899], ["O", "4f", 0.3222, 0.0103, 0.6708]], "relaxed_in": "r²SCAN", "starting_structure": "a measured one from the Crystallography Open Database"}, "values": {"host_band_gap_eV": 5.15, "stable_charges": [2, 0], "further_charges_may_be_stable": true, "transition_levels": [{"charges": "+2/0", "above_valence_band_eV": 3.17, "below_conduction_band_eV": 1.98}]}, "ground_state": {"method": "r²SCAN", "program": "our DFT code", "energy_above_hull_meV_per_atom": 0, "magnetic_order": "none"}, "notes_on_the_results": {"notes": ["VASP then ran HSE06 on three of the defect's structures and on the perfect cell, with the atoms held. Those are the states that were stable in r²SCAN or might become so, and the hybrid hasn't tested any other charge. The valence-band top is the perfect cell's highest level, moved by r²SCAN's step from its k-point to the true top, and the gap of 5.1 eV is HSE06's by our DFT code.", "As the Fermi level rises through the gap, the defect's charge goes from +2 to 0. (+2/0) lies 3.17 eV above the valence-band top and 1.98 eV below the conduction-band bottom. It takes more than one electron at once (negative U), and there the charge +1 lies 0.62 eV higher. No negative state was found to be stable in the gap.", "Counting from the valence-band top, the study from r²SCAN's energies, in the same gap, has (+2/0) at 3.08 eV.", "At a charge of +2, it has 7 O at 2.28 to 2.63 Å. At a charge of 0, it has 6 O at 2.25 to 2.65 Å, and 3 O atoms have moved 0.8 to 0.9 Å off their sites.", "No run was made at a negative charge, since the search stops where PBEsol shows no level of the defect's own for more electrons, so such a state isn't ruled out.", "HSE06 often makes so wide a gap too narrow, by a few tenths of an eV or, in the widest, by over 2 eV, so levels may lie further from one edge or both than is given, and one just inside the true gap may be missed."]}, "run_times": {"this_property": ["Our DFT code, r²SCAN single point (10 atoms, 60 k-points): 7 s on 4 vCPUs (AMD EPYC).", "Our DFT code, HSE06 single point with band energies (10 atoms, 36 k-points, bands at 2 k-points): 23 s on 16 vCPUs (AMD EPYC).", "Our DFT code, r²SCAN single point with band energies (10 atoms, 144 k-points, bands at 4 k-points): 6 s on 4 vCPUs (AMD EPYC).", "Our DFT code, r²SCAN DFPT Γ-point phonons, permittivity and Born charges with their ground state (10 atoms, 60 k-points, further k-points of its own for the field's response): 18 s on 16 vCPUs (AMD EPYC).", "pydefect, finite-size charge corrections, 9 runs: 2 s each on 4 vCPUs, summing to 18 s.", "Its runs, timed or not, include those on the perfect crystal, and the semilocal search for the defect's structures."]}}